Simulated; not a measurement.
{"formula": "Ca2PbAlF9", "space_group": "P-1", "property": "spin–orbit splittings at the band edges", "method": {"name": "r²SCAN with spin–orbit coupling", "program": "dft", "known_error": "In our tests on 11 semiconductors with no atom heavier than tellurium, r²SCAN's split-off energies were typically 5% under the measured ones (in Carrier and Wei, arXiv:cond-mat/0403409), while its gaps are usually too narrow, and its spin splittings have had only one test against measurement (Sakano et al., arXiv:1205.3005)."}, "notes": ["The bands, and so the gap, were made self-consistent with spin–orbit coupling, with no atom moved.", "The crystal has an inversion, which with time reversal keeps every level twofold, so no band's spins are split.", "The ground state's gap with the coupling is from another run, whose band edges were sought in another way.", "Coordinates of k are in the reciprocal axes of the conventional cell.", "The remaining notes are on the crystal's structure and ground state.", "Without spin–orbit coupling, the gap in r²SCAN+rVV10 of a halide of Tl or Pb is typically about 10% too narrow.", "With spin–orbit coupling a gap in r²SCAN+rVV10 is usually too narrow, so it needn't be nearer the real one than the gap without."], "structure": {"cell": {"a": 5.318, "b": 5.321, "c": 12.128, "alpha": 91.74, "beta": 100.88, "gamma": 91.45}, "sites": [["Ca", "2i", 0.0417, 0.2587, 0.1144], ["Ca", "2i", 0.4493, 0.2344, 0.8861], ["Pb", "2i", 0.2771, 0.7761, 0.6043], ["Al", "2i", 0.2042, 0.7074, 0.3188], ["F", "2i", 0.0415, 0.9089, 0.4018], ["F", "2i", 0.0855, 0.3915, 0.7783], ["F", "2i", 0.1538, 0.4496, 0.4053], ["F", "2i", 0.2506, 0.0108, 0.0054], ["F", "2i", 0.2516, 0.507, 0.001], ["F", "2i", 0.2547, 0.8874, 0.7897], ["F", "2i", 0.2591, 0.9518, 0.2251], ["F", "2i", 0.3732, 0.4977, 0.2351], ["F", "2i", 0.4954, 0.2029, 0.592]], "relaxed_in": "r²SCAN+rVV10", "starting_structure": "a measured one from the Crystallography Open Database"}, "values": {"r²SCAN_gap_without_the_coupling_eV": 6.49, "r²SCAN_gap_with_the_coupling_eV": 5.77, "valence_top_at": "zone-boundary point k = (0, 0.5, −0.5)", "conduction_bottom_at": "near k = (0.13, 0.48, 0.38)", "valence_spin_splitting_meV": 0, "valence_spin_splitting_coefficient_α_eV_Å": 0, "conduction_spin_splitting_meV": 0, "conduction_spin_splitting_coefficient_α_eV_Å": 0}, "ground_state": {"method": "r²SCAN+rVV10", "program": "dft", "energy_above_hull_meV_per_atom": 0, "magnetic_order": "none"}, "notes_on_the_results": {"notes": ["Without the coupling, neither edge is a threefold level that lies clear of the other bands, so no split-off energy is given."]}, "run_times": {"this_property": ["r²SCAN single point (26 atoms, 32 k-points): 20 s on 4 vCPUs (AMD EPYC).", "r²SCAN single point (26 atoms, 140 k-points): 20 s on 16 vCPUs (AMD EPYC).", "r²SCAN single point with band energies, 3 runs (26 atoms, 32 k-points): from 10 s (bands at 15 k-points) to 24 s (bands at 134 k-points) on 16 vCPUs (AMD EPYC), summing to 49 s.", "r²SCAN+SOC single point with band energies (26 atoms, 32 k-points, with a search for the band edges over many further k-points): 33 s on 16 vCPUs (AMD EPYC).", "Together these used 29 vCPU-minutes."]}}